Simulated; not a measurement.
{"formula": "Ag25Bi3O18", "space_group": "P-3", "property": "self-trapping of a carrier as a small polaron", "of": {"carrier": "electron"}, "method": {"name": "r²SCAN supercell at one k-point, searched from several distortions in PBEsol, with the carrier's self-interaction avoided by taking its energy from an orbital of the distorted, neutral cell and its forces from a run with a twentieth of it, and corrected for the cell's size", "program": "VASP 6.6.1, with our DFT code for the permittivities, and pydefect 0.10.1 for the correction", "known_error": "In 34 cases in oxides and halides, of which only three were free holes, it agreed with measurement on whether a carrier traps itself."}, "notes": ["The values leave out spin–orbit coupling.", "The remaining notes are on the crystal's structure and ground state.", "r²SCAN puts Cu's and Ag's filled d levels too high, so such a compound's gap is typically 0.8 to 1.5 eV too narrow, and can close."], "caution": "Some of these results are doubtful; see the notes after them.", "values": {"trapping_energy_eV": null}, "structure": {"cell": {"a": 11.59, "c": 6.276}, "sites": [["Ag", "1a", 0, 0, 0], ["Ag", "3e", 0.5, 0, 0], ["Ag", "3f", 0.5, 0, 0.5], ["Ag", "6g", 0.0186, 0.2676, 0.1551], ["Ag", "6g", 0.0501, 0.7439, 0.3382], ["Ag", "6g", 0.234, 0.4831, 0.7465], ["Bi", "1b", 0, 0, 0.5], ["Bi", "2d", "1/3", "2/3", 0.2315], ["O", "6g", 0.0756, 0.1715, 0.7032], ["O", "6g", 0.1564, 0.4646, 0.0556], ["O", "6g", 0.1835, 0.6742, 0.4451]], "relaxed_in": "r²SCAN", "starting_structure": "a measured one from the Crystallography Open Database"}, "ground_state": {"method": "r²SCAN", "program": "our DFT code", "energy_above_hull_meV_per_atom": 0, "magnetic_order": "none"}, "notes_on_the_results": {"notes": ["The supercell has 92 atoms, and its images lie 11.6 Å apart. In that cell, at one mean-value k-point, away from Γ, VASP relaxed one starting distortion with PBEsol. In r²SCAN, at that k-point, the undistorted cell's lowest empty orbital is 55% on O, 30% on Ag and 15% on Bi, counting only what lies within spheres about the atoms, which would miss much of it if it is s-like. The electron's level is the energy of the lowest empty orbital of the distorted, neutral cell.", "Self-trapping energy: not settled, since from one starting structure its level reached the other band edge, which a semilocal gap puts too near, and the method can't follow it there.", "The remaining notes are on the crystal's structure and ground state.", "The ground state's band edges weren't searched for again with spin–orbit coupling, so its gap with that may be too wide."]}, "run_times": {"this_property": ["Our DFT code, r²SCAN single point (46 atoms, 16 k-points): 36 s on 4 vCPUs (Intel Xeon 6975P-C).", "Our DFT code, r²SCAN DFPT permittivity and Born charges with their ground state (46 atoms, 16 k-points): 35 min on 16 vCPUs (AMD EPYC).", "Our DFT code, r²SCAN DFPT Γ-point phonons with their ground state (46 atoms, 16 k-points): 11 h on 16 vCPUs (AMD EPYC)."]}}